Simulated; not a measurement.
{"series": "Wet etching of Ge(OH)₃–OSiH₃, with 1 further water molecule", "what_changes": "the etchant", "about": "These values are gathered from the members' own records, and the series may have further members that aren't given here. A pair of members is compared in the methods that have both. The methods disagree on it if two put it in opposite orders, each by more than any stated margin, and it's otherwise too close to tell if one is within that margin. Signs are counted likewise. A percentage is null where the mean size is within the margin. Agreement between methods doesn't show that they're right.", "quantities": [{"quantity": "the free-energy barrier at 25 °C, in kJ/mol, as the largest rise from the separate reactants, their complex or an intermediate", "methods_and_checks": ["Each cluster is a free molecule, whose name gives the bond that breaks after a dash, or as atoms 1 and 2 of its SMILES, and one step's rate isn't a film's etch rate. The functionals' values are def2-TZVPD single points by PySCF 2.15.1, in SMD water unless another continuum is named, on B3LYP-D4's structures, which a learned potential proposed, and with B3LYP-D4's vibrations. Any CCSD(T) is Psi4 1.11's DLPNO, with MP2's correction to the basis limit and ωB97M-V's solvation. The separate reactants are the cluster alone, and the etchant with its waters, each at 1 mol/L but for water, which is pure. Every method's barrier is along the path whose top is the lowest found by ωB97M-V, though it may start from a minimum beside that path, and every method's highest free energy is on that same path, which needn't be the lowest by the other methods. These calculations missed their check against measurements. ωB97M-V's barriers are 13 kJ/mol (17%) off on average for molecules in water, and order 49 of 53 clearly different pairs rightly, but its differences are about as far off as the measured ones are large. Against films' etch rates it's 27 kJ/mol (30%) off for Si, Ge and their compounds, and 44 (54%) too low for metals' oxides. It orders only 24 of 35 clear pairs of films rightly, and wrongly makes nitride faster than silica in dilute HF, and Ge slower than Si in H₂O₂.", {"for": ["OH⁻", "H₃O⁺ (hydrolysis)", "F⁻", "HF₂⁻"], "about": "The continuum alone hydrates a small ion too weakly, so with few waters the separate reactants lie too high, by tens of kJ/mol where there are none, and the levels above them are too low. The barrier can still be much higher, with so little water to carry a proton or hydrate the group that leaves."}, {"for": ["OH⁻", "H₃O⁺ (hydrolysis)"], "about": "Water's own path also runs in such a bath, so a barrier above water's doesn't mean that this etchant slows the step."}], "members": [{"member": "water", "note": "Associative.", "ωB97M-V": 79.1, "PBE0-D3(BJ)": 76.6, "r²SCAN-D4": 62.3, "LC-ωPBE-D3(BJ)": 82.2, "CCSD(T)": 97.8, "ωB97M-V in C-PCM": 79.0}, {"member": "OH⁻", "note": "Associative.", "ωB97M-V": 32.8, "PBE0-D3(BJ)": 32.4, "r²SCAN-D4": 27.7, "LC-ωPBE-D3(BJ)": 32.5, "CCSD(T)": 42.1, "ωB97M-V in C-PCM": 24.7}, {"member": "H₃O⁺ (hydrolysis)", "note": "Associative.", "ωB97M-V": 57.8, "PBE0-D3(BJ)": 62.6, "r²SCAN-D4": 57.6, "LC-ωPBE-D3(BJ)": 64.9, "CCSD(T)": 65.0, "ωB97M-V in C-PCM": 54.4}, {"member": "HF", "note": "Associative. Its record lists a doubt.", "ωB97M-V": 45.0, "PBE0-D3(BJ)": 48.4, "r²SCAN-D4": 35.2, "LC-ωPBE-D3(BJ)": 51.4, "CCSD(T)": 60.1, "ωB97M-V in C-PCM": 44.8}, {"member": "F⁻", "note": "Associative.", "ωB97M-V": 61.1, "PBE0-D3(BJ)": 50.7, "r²SCAN-D4": 53.1, "LC-ωPBE-D3(BJ)": 61.2, "CCSD(T)": 52.5, "ωB97M-V in C-PCM": 54.0}, {"member": "HF₂⁻", "note": "Associative.", "ωB97M-V": 21.2, "PBE0-D3(BJ)": 27.3, "r²SCAN-D4": 14.6, "LC-ωPBE-D3(BJ)": 31.9, "CCSD(T)": 34.1, "ωB97M-V in C-PCM": 19.7}, {"member": "H₃PO₄", "note": "Associative.", "ωB97M-V": 41.9, "PBE0-D3(BJ)": 37.7, "r²SCAN-D4": 34.8, "LC-ωPBE-D3(BJ)": 42.2, "ωB97M-V in C-PCM": 38.6}], "agreement": {"margin": 4.0, "all methods": {"on_each_member's_sign": {"agree": 7, "disagree": 0}, "on_each_pair's_order": {"agree": 17, "disagree": 1, "too_close_to_tell": 3}}, "PBE0-D3(BJ) against ωB97M-V": {"on_each_member's_sign": {"agree": 7, "disagree": 0}, "on_each_pair's_order": {"agree": 18, "disagree": 0, "too_close_to_tell": 3}, "mean_difference": -0.457, "mean_absolute_difference_as_percent_of_the_mean_size": 9.4, "mean_absolute_difference_in_changes_between_members_as_percent_of_their_mean_size": 29.8}, "r²SCAN-D4 against ωB97M-V": {"on_each_member's_sign": {"agree": 7, "disagree": 0}, "on_each_pair's_order": {"agree": 19, "disagree": 0, "too_close_to_tell": 2}, "mean_difference": -7.66, "mean_absolute_difference_as_percent_of_the_mean_size": 15.8, "mean_absolute_difference_in_changes_between_members_as_percent_of_their_mean_size": 24.6}, "LC-ωPBE-D3(BJ) against ωB97M-V": {"on_each_member's_sign": {"agree": 7, "disagree": 0}, "on_each_pair's_order": {"agree": 18, "disagree": 0, "too_close_to_tell": 3}, "mean_difference": 3.91, "mean_absolute_difference_as_percent_of_the_mean_size": 8.3, "mean_absolute_difference_in_changes_between_members_as_percent_of_their_mean_size": 21.6}, "ωB97M-V in C-PCM against ωB97M-V": {"on_each_member's_sign": {"agree": 7, "disagree": 0}, "on_each_pair's_order": {"agree": 19, "disagree": 0, "too_close_to_tell": 2}, "mean_difference": -3.39, "mean_absolute_difference_as_percent_of_the_mean_size": 7.0, "mean_absolute_difference_in_changes_between_members_as_percent_of_their_mean_size": 16.1}, "CCSD(T) against ωB97M-V": {"on_each_member's_sign": {"agree": 6, "disagree": 0}, "on_each_pair's_order": {"agree": 13, "disagree": 1, "too_close_to_tell": 1}, "mean_difference": 9.1, "mean_absolute_difference_as_percent_of_the_mean_size": 24.2, "mean_absolute_difference_in_changes_between_members_as_percent_of_their_mean_size": 42.3}}}, {"quantity": "the path's highest free energy above the separate reactants at 25 °C, in kJ/mol", "methods_and_checks": ["Each cluster is a free molecule, whose name gives the bond that breaks after a dash, or as atoms 1 and 2 of its SMILES, and one step's rate isn't a film's etch rate. The functionals' values are def2-TZVPD single points by PySCF 2.15.1, in SMD water unless another continuum is named, on B3LYP-D4's structures, which a learned potential proposed, and with B3LYP-D4's vibrations. Any CCSD(T) is Psi4 1.11's DLPNO, with MP2's correction to the basis limit and ωB97M-V's solvation. The separate reactants are the cluster alone, and the etchant with its waters, each at 1 mol/L but for water, which is pure. Every method's barrier is along the path whose top is the lowest found by ωB97M-V, though it may start from a minimum beside that path, and every method's highest free energy is on that same path, which needn't be the lowest by the other methods. These calculations missed their check against measurements. ωB97M-V's barriers are 13 kJ/mol (17%) off on average for molecules in water, and order 49 of 53 clearly different pairs rightly, but its differences are about as far off as the measured ones are large. Against films' etch rates it's 27 kJ/mol (30%) off for Si, Ge and their compounds, and 44 (54%) too low for metals' oxides. It orders only 24 of 35 clear pairs of films rightly, and wrongly makes nitride faster than silica in dilute HF, and Ge slower than Si in H₂O₂.", {"for": ["OH⁻", "H₃O⁺ (hydrolysis)", "F⁻", "HF₂⁻"], "about": "The continuum alone hydrates a small ion too weakly, so with few waters the separate reactants lie too high, by tens of kJ/mol where there are none, and the levels above them are too low. The barrier can still be much higher, with so little water to carry a proton or hydrate the group that leaves."}, {"for": ["OH⁻", "H₃O⁺ (hydrolysis)"], "about": "Water's own path also runs in such a bath, so a barrier above water's doesn't mean that this etchant slows the step."}], "members": [{"member": "water", "ωB97M-V": 79.1, "PBE0-D3(BJ)": 76.6, "r²SCAN-D4": 62.3, "LC-ωPBE-D3(BJ)": 82.2, "CCSD(T)": 97.8, "ωB97M-V in C-PCM": 79.0}, {"member": "OH⁻", "ωB97M-V": 2.4, "PBE0-D3(BJ)": 2.1, "r²SCAN-D4": -8.9, "LC-ωPBE-D3(BJ)": 8.2, "CCSD(T)": 9.8, "ωB97M-V in C-PCM": -18.2}, {"member": "H₃O⁺ (hydrolysis)", "ωB97M-V": 57.8, "PBE0-D3(BJ)": 62.6, "r²SCAN-D4": 57.6, "LC-ωPBE-D3(BJ)": 64.9, "CCSD(T)": 65.0, "ωB97M-V in C-PCM": 54.4}, {"member": "HF", "ωB97M-V": 45.0, "PBE0-D3(BJ)": 48.4, "r²SCAN-D4": 35.2, "LC-ωPBE-D3(BJ)": 51.4, "CCSD(T)": 60.1, "ωB97M-V in C-PCM": 44.8}, {"member": "F⁻", "ωB97M-V": 22.2, "PBE0-D3(BJ)": 19.9, "r²SCAN-D4": 8.4, "LC-ωPBE-D3(BJ)": 32.5, "CCSD(T)": 22.1, "ωB97M-V in C-PCM": 11.1}, {"member": "HF₂⁻", "ωB97M-V": 21.2, "PBE0-D3(BJ)": 27.3, "r²SCAN-D4": 10.6, "LC-ωPBE-D3(BJ)": 31.9, "CCSD(T)": 34.1, "ωB97M-V in C-PCM": 18.9}, {"member": "H₃PO₄", "ωB97M-V": 41.9, "PBE0-D3(BJ)": 37.7, "r²SCAN-D4": 34.8, "LC-ωPBE-D3(BJ)": 42.2, "ωB97M-V in C-PCM": 38.6}], "agreement": {"margin": 4.0, "all methods": {"on_each_member's_sign": {"agree": 6, "disagree": 1}, "on_each_pair's_order": {"agree": 19, "disagree": 0, "too_close_to_tell": 2}}, "PBE0-D3(BJ) against ωB97M-V": {"on_each_member's_sign": {"agree": 6, "disagree": 0, "too_close_to_tell": 1}, "on_each_pair's_order": {"agree": 19, "disagree": 0, "too_close_to_tell": 2}, "mean_difference": 0.714, "mean_absolute_difference_as_percent_of_the_mean_size": 8.8, "mean_absolute_difference_in_changes_between_members_as_percent_of_their_mean_size": 15.7}, "r²SCAN-D4 against ωB97M-V": {"on_each_member's_sign": {"agree": 6, "disagree": 0, "too_close_to_tell": 1}, "on_each_pair's_order": {"agree": 19, "disagree": 0, "too_close_to_tell": 2}, "mean_difference": -9.94, "mean_absolute_difference_as_percent_of_the_mean_size": 25.8, "mean_absolute_difference_in_changes_between_members_as_percent_of_their_mean_size": 19.8}, "LC-ωPBE-D3(BJ) against ωB97M-V": {"on_each_member's_sign": {"agree": 6, "disagree": 0, "too_close_to_tell": 1}, "on_each_pair's_order": {"agree": 19, "disagree": 0, "too_close_to_tell": 2}, "mean_difference": 6.24, "mean_absolute_difference_as_percent_of_the_mean_size": 16.2, "mean_absolute_difference_in_changes_between_members_as_percent_of_their_mean_size": 14.4}, "ωB97M-V in C-PCM against ωB97M-V": {"on_each_member's_sign": {"agree": 6, "disagree": 0, "too_close_to_tell": 1}, "on_each_pair's_order": {"agree": 19, "disagree": 0, "too_close_to_tell": 2}, "mean_difference": -5.86, "mean_absolute_difference_as_percent_of_the_mean_size": 15.2, "mean_absolute_difference_in_changes_between_members_as_percent_of_their_mean_size": 25.9}, "CCSD(T) against ωB97M-V": {"on_each_member's_sign": {"agree": 5, "disagree": 0, "too_close_to_tell": 1}, "on_each_pair's_order": {"agree": 14, "disagree": 0, "too_close_to_tell": 1}, "mean_difference": 10.2, "mean_absolute_difference_as_percent_of_the_mean_size": 27.0, "mean_absolute_difference_in_changes_between_members_as_percent_of_their_mean_size": 23.9}}}, {"quantity": "the free energy of the whole reaction with the neutral reagent, between separate molecules with no explicit water at 25 °C, in kJ/mol", "methods_and_checks": ["Each cluster is a free molecule, whose name gives the bond that breaks after a dash, or as atoms 1 and 2 of its SMILES, and one step's rate isn't a film's etch rate. The functionals' values are def2-TZVPD single points by PySCF 2.15.1, in SMD water unless another continuum is named, on B3LYP-D4's structures, which a learned potential proposed, and with B3LYP-D4's vibrations. Any CCSD(T) is Psi4 1.11's DLPNO, with MP2's correction to the basis limit and ωB97M-V's solvation. The separate reactants are the cluster alone, and the etchant with its waters, each at 1 mol/L but for water, which is pure.", "Against eight measured equilibria, ωB97M-V's net reactions are 28 kJ/mol (109%) too favourable for the four in which HF replaces a borate's OH, and 6 (47%) off on average for the rest.", {"for": ["HF"], "about": "Against the NBS tables (Wagman et al., J. Phys. Chem. Ref. Data 11, Suppl. 2, 1982), ωB97M-V in SMD hydrates a lone HF 14 kJ/mol (43%) too weakly, and a water 4 kJ/mol (16%) too strongly, which by itself makes the side with HF too high."}], "members": [{"member": "water", "ωB97M-V": 0.3, "PBE0-D3(BJ)": 0.3, "r²SCAN-D4": -0.8, "LC-ωPBE-D3(BJ)": 1.9, "CCSD(T)": 1.5, "ωB97M-V in C-PCM": 1.9}, {"member": "HF", "ωB97M-V": -21.6, "PBE0-D3(BJ)": -20.3, "r²SCAN-D4": -24.2, "LC-ωPBE-D3(BJ)": -19.8, "CCSD(T)": -17.1, "ωB97M-V in C-PCM": -17.2}, {"member": "H₃PO₄", "ωB97M-V": 6.5, "PBE0-D3(BJ)": 6.0, "r²SCAN-D4": 6.7, "LC-ωPBE-D3(BJ)": 7.1, "CCSD(T)": 7.7, "ωB97M-V in C-PCM": 9.4}], "agreement": {"margin": 4.0, "all methods": {"on_each_member's_sign": {"agree": 2, "disagree": 0, "too_close_to_tell": 1}, "on_each_pair's_order": {"agree": 3, "disagree": 0}}, "PBE0-D3(BJ) against ωB97M-V": {"on_each_member's_sign": {"agree": 2, "disagree": 0, "too_close_to_tell": 1}, "on_each_pair's_order": {"agree": 3, "disagree": 0}, "mean_difference": 0.267, "mean_absolute_difference_as_percent_of_the_mean_size": 6.3, "mean_absolute_difference_in_changes_between_members_as_percent_of_their_mean_size": 6.4}, "r²SCAN-D4 against ωB97M-V": {"on_each_member's_sign": {"agree": 2, "disagree": 0, "too_close_to_tell": 1}, "on_each_pair's_order": {"agree": 3, "disagree": 0}, "mean_difference": -1.17, "mean_absolute_difference_as_percent_of_the_mean_size": 13.7, "mean_absolute_difference_in_changes_between_members_as_percent_of_their_mean_size": 10.0}, "LC-ωPBE-D3(BJ) against ωB97M-V": {"on_each_member's_sign": {"agree": 2, "disagree": 0, "too_close_to_tell": 1}, "on_each_pair's_order": {"agree": 3, "disagree": 0}, "mean_difference": 1.33, "mean_absolute_difference_as_percent_of_the_mean_size": 14.1, "mean_absolute_difference_in_changes_between_members_as_percent_of_their_mean_size": 4.3}, "CCSD(T) against ωB97M-V": {"on_each_member's_sign": {"agree": 2, "disagree": 0, "too_close_to_tell": 1}, "on_each_pair's_order": {"agree": 3, "disagree": 0}, "mean_difference": 2.3, "mean_absolute_difference_as_percent_of_the_mean_size": 24.3, "mean_absolute_difference_in_changes_between_members_as_percent_of_their_mean_size": 11.7}, "ωB97M-V in C-PCM against ωB97M-V": {"on_each_member's_sign": {"agree": 2, "disagree": 0, "too_close_to_tell": 1}, "on_each_pair's_order": {"agree": 3, "disagree": 0}, "mean_difference": 2.97, "mean_absolute_difference_as_percent_of_the_mean_size": 31.3, "mean_absolute_difference_in_changes_between_members_as_percent_of_their_mean_size": 10.0}}}]}